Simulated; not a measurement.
{"formula": "MgNi6Sb", "space_group": "Pmm2", "property": "plasma frequency and Fermi velocity", "method": {"name": "r²SCAN", "program": "The DFT code and BoltzTraP2 26.3.1", "known_error": "In our tests on 28 metals, its plasma frequencies missed the measured ones by 13% in the median and were mostly too high, most of all in the magnets Fe and FeSn, at 1.7 and 2.6 times the measured."}, "notes": ["BoltzTraP2 interpolated the bands from 1215 irreducible k-points. The sums over the Fermi surface are at 300 K, without spin–orbit coupling. The plasma frequency is Drude's, unscreened. All electrons are taken to have one mean free path λ, which isn't calculated. Correlations that make electrons heavier are left out.", "These are the figures of the magnetic order that is given, and can change much with that order."], "caution": "The crystal's structure or ground state is in some doubt; see the notes after the results.", "structure": {"cell": {"a": 4.154, "b": 5.199, "c": 4.51}, "sites": [["Mg", "1a", 0, 0, 0], ["Ni", "1b", 0, 0.5, 0.0301], ["Ni", "1c", 0.5, 0, 0.6349], ["Ni", "2g", 0, 0.2445, 0.4972], ["Ni", "2h", 0.5, 0.2544, 0.1738], ["Sb", "1d", 0.5, 0.5, 0.6771]], "relaxed_in": "r²SCAN", "starting_structure": "a calculated one, made by putting other elements into a structure from the Materials Project or the Crystallography Open Database and relaxing it with the learned potential PET-OMat"}, "values": {"plasma_frequency_eV": 2.46, "rms_fermi_velocity_1e5_m_per_s": 2.09, "resistivity_times_mean_free_path_1e-16_ohm_m2": 18.9, "lowest_plasma_frequency_eV": 1.89, "highest_plasma_frequency_eV": 3.16, "resistivity_times_mean_free_path_along_best_axis_1e-16_ohm_m2": 12.1, "resistivity_times_mean_free_path_along_worst_axis_1e-16_ohm_m2": 30.5}, "ground_state": {"method": "r²SCAN", "program": "dft", "energy_above_hull_meV_per_atom": 96, "magnetic_order": "antiferromagnetic", "kind_of_order_is_decided_in_this_method": false}, "notes_on_the_results": {"notes": ["The plasma frequency is 3.16 eV along a, 2.16 along b and 1.89 along c, with a root mean square of 2.46. On their own k-mesh, these sums have 0.65 states per eV and atom at the Fermi level.", "The resistivity times λ is 12.1 × 10⁻¹⁶ Ω m² along a, 22.9 along b and 30.5 along c, with a harmonic mean of 18.9.", "The remaining notes are on the crystal's structure and ground state.", "The magnetic order is undecided, since the lowest states are too close to rank with confidence. Only some starts reach its moments, and DFT often gives such a metal moments that the real one lacks, so this one's may not be real."]}, "run_times": {"this_property": ["r²SCAN single point with band energies, 11 runs (16 atoms, 448 k-points, spin-polarised): from 48 s (bands at 80 k-points) to 2.2 min (bands at 320 k-points) on 16 vCPUs (AMD EPYC), summing to 17 min.", "BoltzTraP2, band interpolation and Boltzmann transport, 4 runs (16 atoms): from 6 s (24 bands, 80 irreducible k-points) to 22 s (26 bands, 1,215 irreducible k-points) on 4 vCPUs (AMD EPYC), summing to 48 s.", "Together these used 4.7 vCPU-hours."]}}